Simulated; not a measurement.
{"formula": "NaAlGe", "space_group": "P4/nmm", "property": "relaxed structure and ground state", "method": {"name": "r²SCAN+D4", "program": "dft", "in_general": "The crystal is relaxed with density functional theory in a plane-wave PAW code, using r²SCAN+D4, with spin. That is r²SCAN, a meta-GGA functional, with the D4 correction for dispersion forces. DFT starts from a learned potential's guess (PET-MAD or PET-OMat) where that lies near the starting structure, and from the starting structure too where the guess goes far. A few collinear magnetic orders are tried wherever a moment survives, and the relaxation keeps the starting symmetry unless such an order lowers it. All this is at 0 K, for perfectly ordered crystals, without zero-point energy, spin–orbit coupling or a Hubbard U. D4 adds an attraction between pairs of atoms, whose strength goes by their elements, their numbers of neighbours and their estimated charges, and a term for triples. For many elements the pairs' strength can change abruptly with the number of neighbours, which put steps of up to 40 meV per atom in the energies of their measured crystals as we scaled the cells. Such steps turned up with Be, Na, Mg, K, Ca, Cr, Mn, Fe, Co, Ni, Rb, Sr, Tc, Ru, Pd, In, Sn, Cs, Ba, Eu, Re, Os, Tl and Pb, though seldom with some of them. Smaller ones, of up to about 7 meV per atom, also turned up with some of the other elements, most often Mo and W."}, "notes": ["The dispersion term of r²SCAN+D4 can change abruptly with an atom's number of neighbours. As we scaled measured crystals' cells, this put steps of up to 18 meV per atom in the energies of some with Na. We didn't check this crystal or its elements' references for such a step. One could make its cell and energy wrong."], "structure": {"origin_choice": 2, "cell": {"a": 4.133, "c": 7.322}, "sites": [["Na", "2c", 0.25, 0.25, 0.3617], ["Al", "2a", 0.75, 0.25, 0], ["Ge", "2c", 0.25, 0.25, 0.7853]], "relaxed_in": "r²SCAN+D4", "starting_structure": "a measured one from the Crystallography Open Database", "before_relaxation": {"space_group": "P4/nmm", "origin_choice": 2, "cell": {"a": 4.164, "c": 7.427}, "sites": [["Na", "2c", 0.25, 0.25, 0.382], ["Al", "2a", 0.75, 0.25, 0], ["Ge", "2c", 0.25, 0.25, 0.783]]}}, "values": {"volume_Å3_per_atom": 20.85, "density_g_per_cm3": 3.26, "formation_energy_eV_per_atom": -0.244, "band_gap_eV": 0.0, "magnetic_order": "none"}, "measured": ["Measured at an unlisted temperature: a = 4.164 Å and c = 7.427 Å (Zeitschrift für Naturforschung B 34, 352, 1979; COD 7221266). The relaxed volume is 2.9% smaller. In the measured cell, the relaxed fractional coordinates put every atom within 0.16 Å of its measured place. One Na atom's 4 nearest Al in the measured crystal lie at a mean of 3.52 Å, and in the relaxed one the same atoms lie at a mean of 3.36 Å. One Na atom's 4 nearest Na in the measured crystal lie at a mean of 3.43 Å, and in the relaxed one the same atoms lie at a mean of 3.56 Å. Either the calculation or the measurement may be at fault, since published coordinates are often much less sure than the cell."], "notes_on_the_results": {"notes": ["Relaxed NaAlGe: space group P4/nmm, 6 atoms in the primitive cell, 20.85 Å³ per atom, 3.26 g/cm³", "Neighbours: Na has 5 Ge (1 at 3.10 and 4 at 3.11 Å), 4 Al at 3.36 Å and 4 Na at 3.56 Å. Al has 4 Ge at 2.60 Å, 4 Al at 2.92 Å and 4 Na at 3.36 Å. Ge has 4 Al at 2.60 Å and 5 Na (1 at 3.10 and 4 at 3.11 Å).", "DFT ends in this structure both from the starting structure and from a learned potential's guess.", "Formation energy: −0.244 eV per atom, from bcc Na (space group Im-3m), fcc Al (space group Fm-3m) and Ge (space group Fd-3m).", "Magnetism: no moments survive from a start with parallel spins.", "Band gap (r²SCAN+D4): none, as the valence and conduction bands overlap, by at least 0.17 eV. The density of states at the Fermi level, averaged over about 0.1 eV, is 0.10 per eV per atom."]}, "run_times": {"this_calculation": ["r²SCAN+D4 single point, 5 runs (6 atoms): from 8 s (64 k-points, spin-polarised) to 12 s (294 k-points, spin-polarised, light settings) on 4 vCPUs (AMD EPYC), summing to 50 s.", "r²SCAN+D4 relaxation, 2 runs (6 atoms): 11 s (128 k-points, 5 steps) and 14 s (294 k-points, 6 steps) on 4 vCPUs (AMD EPYC).", "r²SCAN+D4 single point with band energies, 3 runs (6 atoms, 384 k-points): from 6 s (bands at 28 k-points) to 13 s (bands at 160 k-points) on 4 vCPUs (AMD EPYC), summing to 25 s.", "r²SCAN+D4 single point with band energies (6 atoms, 384 k-points, bands at 538 k-points): 13 s on 16 vCPUs (AMD EPYC).", "Together these used 10 vCPU-minutes."]}}